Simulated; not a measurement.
{"formula": "LaVF5", "space_group": "C2/c", "property": "relaxed structure and formation energy", "method": {"name": "r²SCAN+U (U = 1 eV on V)", "program": "dft", "known_error": "On oxides and halides with a U in our tests, it missed measured formation enthalpies by 0.03 eV per atom and volumes by 1% on average. Its competing phases and elements may have used any of our builds. Put on one zero, their energies agreed within 0.13 meV per atom in nine of ten, but about one magnetic run in fifty ended in another state."}, "notes": ["A learned potential took the relaxation's first steps, and DFT finished it. No distortion of lower symmetry was looked for, except any that an order of spins or orbitals brings, so the crystal may be unstable against one.", "The hull is built from a list of measured and predicted phases of these elements, in the same method. Most of those were relaxed by a learned potential and then loosely by DFT, which in a few left the potential's cell as it was.", "The energies of the metals with a U, and of O₂, F₂ and Cl₂, each have a shift that is fitted to measured formation enthalpies.", "In our tests on fluorides of Cr and Co, the method favoured the metal's higher valence by about 0.2 eV per metal atom, which bears on the energy above the hull.", "A label such as F1 counts that element's sites, in the structure's order.", "The formation energy is relative to double hcp La, V's fitted energy and F₂'s fitted energy.", "Our list of phases has no other structure of this formula, so none was compared.", "In our tests on five chlorides and bromides, the gap in r²SCAN with a U was up to 1.5 eV too narrow. We have tested no fluoride, whose gap may be several eV too narrow.", "r²SCAN+U can choose the wrong magnetic order, or give one to a crystal that really has none."], "caution": "Some of these results are doubtful; see the notes after them.", "structure": {"cell": {"a": 9.493, "b": 6.835, "c": 8.022, "beta": 115}, "sites": [["La", "4e", 0, 0.4455, 0.25], ["V", "4a", 0, 0, 0], ["F", "4e", 0, 0.091, 0.25], ["F", "8f", 0.0086, 0.3053, 0.969], ["F", "8f", 0.2371, 0.0226, 0.6209]], "relaxed_in": "r²SCAN+U (U = 1 eV on V)", "before_relaxation": {"source": "a calculated one from the Alexandria database", "space_group": "C2/c", "cell": {"a": 9.58, "b": 6.928, "c": 8.096, "beta": 115.04}, "sites": [["La", "4e", 0, 0.4474, 0.25], ["V", "4a", 0, 0, 0], ["F", "4e", 0, 0.0958, 0.25], ["F", "8f", 0.0084, 0.3073, 0.9683], ["F", "8f", 0.2397, 0.0229, 0.6227]]}}, "values": {"formation_energy_eV_per_atom": -3.767, "energy_above_hull_meV_per_atom": 103, "band_gap_eV": 2.16, "gap_is_direct": true, "least_direct_gap_eV": 2.16, "density_g_per_cm3": 4.01, "volume_Å3_per_atom": 16.85, "magnetic_order": "ferromagnetic", "kind_of_order_is_decided_in_this_method": false, "net_moment_μB_per_formula_unit": 3.0, "dimensions_of_bonding": 3, "is_polar": false, "nearest_neighbours_Å": {"V–F": 2.05, "La–F": 2.27}, "neighbours": {"La": "7 F (2 at 2.27, 3 at 2.42 and 2 at 2.48 Å) [distorted LaF₇ pentagonal bipyramid]", "V": "6 F (2 at 2.05, 2 at 2.10 and 2 at 2.11 Å) [VF₆ octahedron, angles 81 to 99°]", "F1": "2 V at 2.10 Å (146° apart) and 1 La at 2.42 Å", "F2": "1 V at 2.11 Å and 2 La at 2.42 and 2.48 Å", "F3": "1 V at 2.05 Å and 1 La at 2.27 Å"}, "shortest_distances_of_other_pairs_Å": {"La–V": 3.65}, "lowest_mixture_of_other_formulas": [{"formula": "LaF3", "space_group": "P-3c1", "share_of_atoms": 0.571, "formation_energy_eV_per_atom": -4.524, "structure_is_from": "the Materials Project"}, {"formula": "VF2", "space_group": "P4_2/mnm", "share_of_atoms": 0.429, "formation_energy_eV_per_atom": -2.998, "structure_is_from": "the Materials Project"}], "energy_above_that_mixture_meV_per_atom": 103}, "notes_on_the_results": {"notes": ["The lowest orders that were compared lie within 1 meV per magnetic atom of each other, so in this method the crystal would order only below about 10 K, if at all, unless other pairs of spins couple more strongly.", "Through its 7 F, La shares edges with 2 La and 2 V, and corners with 4 V. Through its 6 F, V shares edges with 2 La, and corners with 4 La and 2 V (V–F–V 146°).", "The magnetic order is undecided, since the lowest states are too close to rank with confidence.", "Occupations of the d shells' natural orbitals, out of 1 for each spin, with U = 1 eV on V: V, majority 0.99 × 3, 0.12, 0.10 and minority 0.10, 0.09, 0.04, 0.03 × 2.", "The band gap is direct, at the zone-boundary point k = (1, 0, 0). Both edges of the gap belong to the majority spin. The conduction bands are as low at Γ, to within 0.01 eV. Here k is in the reciprocal axes of the conventional cell."]}, "run_times": {"relaxation_and_ground_state": ["The learned potential PET-OMat, first guess at the structure, which DFT may not use (14 atoms): 9 s on 4 vCPUs (AMD EPYC).", "r²SCAN+U single point, 8 runs (14 atoms): from 7 s (45 k-points, light settings) to 19 s (45 k-points, spin-polarised) on 4 vCPUs (AMD EPYC), summing to 97 s.", "r²SCAN+U single point, 10 runs (spin-polarised): from 8 s (28 atoms, 24 k-points, light settings) to 23 s (28 atoms, 96 k-points) on 16 vCPUs (AMD EPYC), summing to 2.0 min.", "r²SCAN+U relaxation (14 atoms, 45 k-points, spin-polarised, 5 steps): 11 s on 16 vCPUs (AMD EPYC).", "r²SCAN+U single point with band energies, 2 runs (14 atoms, 192 k-points, spin-polarised): 18 s (bands at 49 k-points) and 23 s (bands at 107 k-points) on 16 vCPUs (AMD EPYC).", "Together these used 53 vCPU-minutes."]}}